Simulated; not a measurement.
{"subject": "Diffusion of one W adatom on Cu(100) under 3% of biaxial compression", "series": ["Adatoms on Cu(100) under 3% of biaxial compression, in which the adatom changes", "W adatoms on Cu(100), under strain, in which the biaxial strain changes"], "substrate": "The cell has Cu₈₀ and one adatom, in 9.77 × 9.77 Å at 90°, and is 22.6 Å high. It was cut from the fcc crystal (a = 3.561 Å in r²SCAN+rVV10), with close-packed rows along x, and its lowest 32 atoms are held. The clean slab was relaxed in each semilocal method, also from one random shake, which found nothing lower by over 0.02 eV. No other reconstruction was tried, whatever the real face does.", "method": {"r²SCAN+rVV10": "Plane-wave PAW in the DFT code, with a cutoff of 450 eV (the middle of a smooth one), 3 × 3 k-points centred on Γ, Gaussian smearing of 0.15 eV extrapolated to zero, and a dipole correction. Spin is collinear, with a free moment. Each site and saddle is converged to 0.03 eV/Å on DFT's own forces, and each saddle's DFT curvature along its path is negative or nearly zero, unless a doubt says otherwise. Forces had an SCF tolerance of 1e-6 eV an atom, which is looser than the default. Each energy had the default, and the program's search for lower electronic states.", "PBEsol": "Converged in the same way at its own lattice constant (+0.1%), with a cutoff of 420 eV. Its points began at r²SCAN+rVV10's, and it had no search of its own for other sites or paths.", "RPBE": "Converged in the same way at its own lattice constant (+3.2%), with a cutoff of 420 eV. Its points began at r²SCAN+rVV10's, and it had no search of its own for other sites or paths.", "search": "The learned potential PET-MAD-S v1.6.0 and then PET-OMat-S v1.0.0, corrected to this case's 32 r²SCAN+rVV10 points, proposed the structures. From 3 unlike places it found 1 site and traced 1 path between sites, and 2 exchanges with one surface atom, of which DFT followed the lowest if it came within about 0.6 eV of the hops. Every energy here is DFT's, but which sites a saddle joins, and the stability of each point in other directions, rest on that corrected potential.", "left_out": "The energies have no zero-point or thermal part, and no spin–orbit coupling. The cell is neutral, and the surface has no defects but those named."}, "known_errors": ["No measurement on a strained, capped, alloyed or partly covered metal was compared. Against 87 measured barriers on flat faces, mostly of metals, r²SCAN+rVV10's median error is 26% (0.08 eV), more often too high than too low, which misses our mark of 20%. Between cases that share an adatom or a substrate and differ by over 0.1 eV, it has the right order in 169 of 186 pairs, with a mean error of 47% of the mean difference. The measurements have errors too, and those of different laboratories sometimes differ severalfold. On the 67 that all three have, the median errors are 25% in r²SCAN+rVV10, 26% in PBEsol and 19% in RPBE.", "Against 26 measured adsorption energies of metal atoms, nearly all on metals, r²SCAN+rVV10's median error is 26% (0.53 eV; always guessing the measured median gives 15%), and it binds too strongly in 21. That misses our mark of 10%.", "A harder search from other starts, begun on another potential, was made for 24 random cases of this sort. It changed none of 31 barriers by over 0.03 eV, and 2 more had a value in only one of the searches. Rearranged structures are only met by chance, and it met one over 0.1 eV below the usual search's lowest in 1 of those cases. In one its lowest site was 1.6 eV (20%) higher.", "In 15 random cases on flat metals, two more layers with a finer k-mesh and more vacuum changed barriers by a mean of 0.01 eV (2% of their mean size) and at most 0.03 eV, and adsorption energies by a mean of 0.04 eV (1% or less of their mean size) and at most 0.14 eV. In 1 case the larger cell gave no barrier. In one more the two cells' lowest sites were unlike structures, 2.8 eV apart.", "In 11 random cases on flat metals, a wider cell changed barriers by a mean of 0.01 eV (3% of their mean size) and at most 0.07 eV, and adsorption energies by a mean of 0.04 eV (1% of their mean size) and at most 0.11 eV. In one more the two cells' lowest sites were unlike structures, 1.1 eV apart."], "meanings": "An adsorption energy is from the clean slab and the free atom, and is negative where the atom binds. A barrier for hopping is the highest saddle on the lowest route that was found from the adatom's lowest site to a copy of it, less that site's energy. A structure counts as rearranged, and not as a site, if an atom of the slab has left its place, or if the adatom lies over 2 Å below where it would touch the slab from above (by covalent radii).", "doubts": ["Some of these results are doubtful; see the notes after them."], "energies_eV": {"barrier for hopping, in the easiest direction": {"r²SCAN+rVV10": 0.603, "PBEsol": 0.756, "RPBE": 0.609}, "adsorption energy": {"r²SCAN+rVV10": -3.508, "PBEsol": -4.101, "RPBE": -2.994}, "energy after an exchange, from the adatom's lowest site": {"r²SCAN+rVV10": -1.336}, "adsorption energy in the rearranged structure": {"r²SCAN+rVV10": -4.844}}, "not_found": ["The barrier for exchange with a surface atom isn't given in r²SCAN+rVV10, PBEsol and RPBE, as r²SCAN+rVV10's lowest route slides a whole endless row of the surface, which only so small a cell allows. That route's top lies 0.74, 0.63 and 0.54 eV above the site."], "agreement_between_methods": ["The barrier for hopping spans 0.153 eV among these 3 methods, or 23% of their mean size.", "The adsorption energy spans 1.107 eV among these 3 methods, or 31% of their mean size.", "They agree on the sign of each energy that more than one of them gives."], "rates_per_second": {"about": "At 25, 100, 250 and 400 °C, for crossing one copy of that saddle from the site that its barrier counts from, by transition-state theory with no tunnelling or recrossing. Every method takes r²SCAN+rVV10's prefactors, which treat the adatom alone, on a held slab, as a quantum harmonic oscillator. The prefactors haven't been checked against measurements, and an error of 0.1 eV in a barrier changes a rate 49-fold at 25 °C and 5.6-fold at 400 °C.", "hopping, in the easiest direction": {"prefactor": "2.4e12, 2.4e12, 2.4e12, 2.4e12 (from vibrations of 2.3, 2.3 and 3.3 THz at the site, and 2.1 and 3.4 THz across the saddle)", "r²SCAN+rVV10": "1.5e2, 1.7e4, 3.7e6, 7.2e7", "PBEsol": "4.0e-1, 1.5e2, 1.2e5, 5.2e6", "RPBE": "1.2e2, 1.4e4, 3.2e6, 6.5e7", "fastest_over_slowest": "3.9e2, 1.2e2, 30, 14"}}, "routes_in_r²SCAN+rVV10": {"barrier for hopping, in the easiest direction": "Routes of this height span the whole plane. On the corrected potential one of them has 1 move, of 2.4 Å, and advances by (0.0, -2.4) Å."}, "sites_and_saddles_in_r²SCAN+rVV10": {"lowest site": {"place": "a fourfold hollow", "nearest_neighbours_A": "3 Cu at 2.50, 1 Cu at 2.51", "height_over_the_clean_slab's_outermost_atom_A": 1.82, "most_displaced_atom_of_the_slab": "Cu, by 0.06 Å", "adatom's_Bader_charge_e": 0.27, "adatom's_Hirshfeld_moment_muB": 3.33, "cell's_moment_muB": 3.93, "change_in_the_work_function_eV": -0.41, "atoms_around_the_adatom_A": "W 0.00 0.00 0.00; Cu -1.24 -1.24 -1.78; Cu -1.24 1.26 -1.77; Cu 1.26 -1.24 -1.77; Cu 1.26 1.25 -1.77; Cu 0.01 0.01 -3.64"}, "saddle of the hop": {"energy_over_the_lowest_site_eV": 0.603, "place": "a bridge", "nearest_neighbours_A": "2 Cu at 2.41", "height_over_the_clean_slab's_outermost_atom_A": 1.93, "most_displaced_atom_of_the_slab": "Cu, by 0.13 Å", "adatom's_Bader_charge_e": 0.24, "adatom's_Hirshfeld_moment_muB": 3.82, "cell's_moment_muB": 4.25, "change_in_the_work_function_eV": -0.44, "adatom's_rough_share_of_the_motion_along_the_path": 0.91, "atoms_around_the_adatom_A": "W 0.00 0.00 0.00; Cu -1.29 0.00 -2.04; Cu 1.29 0.00 -2.04; Cu -1.21 -2.40 -1.85; Cu -1.21 2.40 -1.85; Cu 1.21 2.40 -1.85; Cu 1.21 -2.40 -1.85; Cu 0.00 -1.23 -3.78; Cu 0.00 1.23 -3.78; Cu -3.67 0.00 -1.94; Cu 3.67 0.00 -1.94"}, "saddle of the exchange, whose barrier isn't given": {"nearest_neighbours_A": "1 Cu at 2.34, 2 Cu at 2.42, 1 Cu at 2.75, 1 Cu at 2.76", "height_over_the_clean_slab's_outermost_atom_A": 1.64, "most_displaced_atom_of_the_slab": "Cu, by 1.85 Å, with its neighbours 2 Cu at 2.28, 1 W at 2.34, 2 Cu at 2.45 Å", "adatom's_Bader_charge_e": 0.37, "adatom's_Hirshfeld_moment_muB": 2.65, "cell's_moment_muB": 3.19, "change_in_the_work_function_eV": -0.21, "adatom's_rough_share_of_the_motion_along_the_path": 0.03, "atoms_around_the_adatom_A": "W 0.00 0.00 0.00; Cu -2.25 0.00 -0.65; Cu 1.18 -1.27 -1.68; Cu 1.18 1.28 -1.68; Cu -1.20 2.11 -1.30; Cu -1.19 -2.12 -1.30; Cu -0.11 0.01 -3.41; Cu 3.57 -1.21 -1.66; Cu 3.57 1.22 -1.66; Cu 1.00 -3.66 -1.63; Cu 1.00 3.67 -1.63; Cu -2.49 0.01 -3.34"}, "end of the exchange": {"energy_over_the_lowest_site_eV": -1.336, "nearest_neighbours_A": "1 Cu at 2.47, 2 Cu at 2.48, 2 Cu at 2.54, 1 Cu at 2.55, 2 Cu at 2.60, 1 Cu at 2.64", "height_over_the_clean_slab's_outermost_atom_A": 0.13, "most_displaced_atom_of_the_slab": "Cu, by 2.46 Å, with its neighbours 1 Cu at 2.41, 1 Cu at 2.42, 1 Cu at 2.44, 1 W at 2.48 Å", "place": "in the place of the atom that it pushed out", "adatom's_Bader_charge_e": 0.55, "adatom's_Hirshfeld_moment_muB": 0.36, "cell's_moment_muB": 0.52, "change_in_the_work_function_eV": -0.14, "atoms_around_the_adatom_A": "W 0.00 0.00 0.00; Cu -0.19 -2.47 -0.09; Cu 2.47 0.20 -0.09; Cu -1.32 1.32 1.62; Cu -0.08 2.54 -0.06; Cu -2.54 0.09 -0.06; Cu 1.12 -1.12 -1.99; Cu -1.32 -1.15 -1.92; Cu 1.15 1.33 -1.92; Cu -1.29 1.29 -1.92; Cu 2.22 -2.21 -0.08; Cu -2.60 -2.33 -0.09; Cu 2.33 2.61 -0.09; Cu -2.56 2.56 -0.08; Cu -0.10 0.10 -3.80; Cu 1.09 -3.56 -1.93; Cu 3.56 -1.09 -1.92"}, "rearranged structure": {"energy_over_the_lowest_site_eV": -1.336, "nearest_neighbours_A": "2 Cu at 2.47, 1 Cu at 2.48, 1 Cu at 2.52, 2 Cu at 2.55, 1 Cu at 2.60, 1 Cu at 2.61, 1 Cu at 2.65", "height_over_the_clean_slab's_outermost_atom_A": 0.12, "most_displaced_atom_of_the_slab": "Cu, by 4.25 Å, with its neighbours 2 Cu at 2.41, 1 Cu at 2.44, 1 W at 2.48 Å", "adatom's_Bader_charge_e": 0.55, "adatom's_Hirshfeld_moment_muB": 0.0, "change_in_the_work_function_eV": -0.13, "atoms_around_the_adatom_A": "W 0.00 0.00 0.00; Cu 2.45 0.30 -0.06; Cu -0.31 -2.45 -0.06; Cu -1.33 1.32 1.63; Cu 1.07 -1.07 -2.01; Cu -0.10 2.55 -0.04; Cu -2.55 0.10 -0.05; Cu 1.12 1.37 -1.91; Cu -1.38 -1.13 -1.91; Cu -1.31 1.31 -1.90; Cu 2.10 -2.10 -0.06; Cu 2.31 2.71 -0.07; Cu -2.72 -2.31 -0.07; Cu -2.57 2.57 -0.06; Cu -0.14 0.14 -3.79; Cu 3.50 -1.04 -1.91; Cu 1.04 -3.51 -1.91"}}, "clean_surface": {"work_function_eV": {"r²SCAN+rVV10": 4.7, "PBEsol": 4.73, "RPBE": 4.38}, "top_layer's_d_band_centre_from_the_Fermi_level_eV": {"r²SCAN+rVV10": {"Cu": -2.59}}}, "free_atom": {"moment_muB": {"r²SCAN+rVV10": 6.0, "PBEsol": 6.0, "RPBE": 6.0}, "note": "Each is that method's lowest state, while the real atom has 4 unpaired electrons (by ASE's table)."}, "notes_on_the_results": {"doubts": ["The search met a structure in which the atom has gone beneath the surface, or displaced or reacted with its atoms, and which is 1.34 eV lower in r²SCAN+rVV10. So any barriers are those of a metastable adatom, and the barrier to that structure, which wasn't calculated, may be lower.", "The methods give the adatom unlike spins at its lowest site, with 3.3 μB in r²SCAN+rVV10, 2.3 μB in PBEsol and 3.1 μB in RPBE."]}, "run_times": ["r²SCAN+rVV10 relaxation of a bulk metal in the DFT code (1 atoms): 8 s on 8 vCPUs (AMD EPYC).", "r²SCAN+rVV10 relaxation of a clean slab (80 atoms): 342 s on 16 vCPUs (AMD EPYC).", "search for sites and paths on the learned potential PET-MAD-S v1.6.0 (81 atoms): 396 s on 8 vCPUs (AMD EPYC).", "r²SCAN+rVV10 single points that steer the search in the DFT code, 6 runs (81 atoms): 201 to 495 s each on 16 vCPUs (AMD EPYC, Intel Xeon, Intel Xeon 6975P-C).", "search for sites and paths on the learned potential PET-OMat-S v1.0.0, corrected to the DFT points so far, 3 runs (81 atoms): 189 to 242 s each on 8 vCPUs (AMD EPYC).", "r²SCAN+rVV10 points that settle a minimum, and its search for lower states, in the DFT code, 3 runs (81 atoms): 381 to 3,764 s each on 16 vCPUs (AMD EPYC, Intel Xeon).", "r²SCAN+rVV10 points that settle a saddle, and its search for lower states, in the DFT code, 2 runs (81 atoms): 644 to 1,109 s each on 16 vCPUs (AMD EPYC).", "r²SCAN+rVV10 single point of a clean slab, with the search for lower states, in the DFT code (80 atoms): 438 s on 16 vCPUs (AMD EPYC).", "r²SCAN+rVV10 states of a free atom in the DFT code (1 atoms): 31 s on 8 vCPUs (AMD EPYC).", "r²SCAN+rVV10 single points for the adatom's vibrations in the DFT code, 2 runs (81 atoms): 743 to 921 s each on 16 vCPUs (AMD EPYC 9755, Intel Xeon 6975P-C).", "PBEsol relaxation of a bulk metal in the DFT code (1 atoms): 7 s on 8 vCPUs (AMD EPYC).", "PBEsol relaxation of a clean slab, 2 runs (80 atoms): 25 to 311 s each on 16 vCPUs (AMD EPYC).", "PBEsol single point of a clean slab, with the search for lower states, in the DFT code (80 atoms): 374 s on 16 vCPUs (AMD EPYC).", "PBEsol states of a free atom in the DFT code (1 atoms): 13 s on 8 vCPUs (AMD EPYC).", "PBEsol points that settle a minimum, and its search for lower states, in the DFT code (81 atoms): 286 s on 16 vCPUs (AMD EPYC).", "PBEsol points that settle a saddle, and its search for lower states, in the DFT code, 2 runs (81 atoms): 495 to 617 s each on 16 vCPUs (Intel Xeon).", "RPBE relaxation of a bulk metal in the DFT code (1 atoms): 6 s on 8 vCPUs (AMD EPYC).", "RPBE relaxation of a clean slab, 2 runs (80 atoms): 24 to 335 s each on 16 vCPUs (AMD EPYC).", "RPBE single point of a clean slab, with the search for lower states, in the DFT code (80 atoms): 317 s on 16 vCPUs (AMD EPYC).", "RPBE states of a free atom in the DFT code (1 atoms): 13 s on 8 vCPUs (AMD EPYC).", "RPBE points that settle a minimum, and its search for lower states, in the DFT code (81 atoms): 334 s on 16 vCPUs (AMD EPYC).", "RPBE points that settle a saddle, and its search for lower states, in the DFT code, 2 runs (81 atoms): 404 to 417 s each on 16 vCPUs (AMD EPYC)."]}